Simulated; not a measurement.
{"reaction": "Hf(OiPr)4 → HfH(OiPr)3 + Me2CO", "what": "β-Hydride elimination from OiPr in tetraisopropoxohafnium, in the gas", "ligands": {"OiPr": "isopropoxo"}, "about": "Each species is calculated as one uncharged molecule in vacuum, in its lowest form found, whatever its form in a real solid, liquid or vapour. Molecules are chosen to fill series, and some have never been made.", "series": ["β-Hydride elimination from OiPr in M(OiPr)4, in the gas", "β-Hydride elimination from X in HfX4, in the gas", "β-Hydride elimination from OiPr in Hf(OiPr)3Z, in the gas", "β-Hydride elimination from OiPr in Hf(OiPr)Z3, in the gas"], "method": {"program": "The DFT code, in Gaussian basis sets, with all electrons and scalar relativity (X2C).", "structures": "Shapes, conformers and spins were searched with the learned potential OrbMol-v2. The lowest few of each spin were then relaxed in PBE0-D3(BJ), which also gave the harmonic vibrations. That used x2c-TZVPPall on C and H, and the energies' basis on other atoms.", "energies": "Single points on those structures, each with a search for lower electronic states, in x2c-TZVPPall (quadruple zeta from K on) with added diffuse functions, and with no counterpoise correction. Open shells are unrestricted, and so is a singlet where that lowers it. Each species has the spin that is lowest in ωB97M-V, which is the main method. ωB97M(2) is a double hybrid.", "thermal_terms": "An ideal gas at 1 bar, of rigid rotors with PBE0-D3(BJ)'s unscaled harmonic vibrations. The entropy of modes under about 100 cm⁻¹ is damped by Grimme's formula. Only one conformer counts, so entropies and free energies of floppy molecules are rough. All the methods share these terms, and the spin–orbit shift.", "charges_and_bond_orders": "Intrinsic charges and spin populations come from the DFT code's own form of intrinsic atomic orbitals, and bond orders are Wiberg–Mayer indices in similar orbitals.", "spin_orbit_coupling": "Its shift is that of self-consistent two-component PBE0, in a triple-zeta basis with spin–orbit core potentials on heavy atoms. A light degenerate radical has its first-order lowering instead, and a free F, Cl or Br atom has its hydride's shift plus that lowering (an atom's from the DFT code's built-in PBE atom)."}, "check_against_measurements": "This kind of step is unchecked, as the check had no such case. On 16 measured enthalpies of reductive elimination (of H2, CH4, SiH4 or a halogen, mostly from groups 13 and 14), ωB97M-V is off by a mean of 11 kJ/mol (3.7%), and passes the marks that were set beforehand.", "check_of_the_search": "Of 139 random reactions that were searched again, with 2.5 times the effort and other random starts, 0 of 263 species and 2 of 32 saddles came out over 4 kJ/mol lower. The largest fall in a barrier was 41 kJ/mol (13%). The reaction enthalpies moved by a mean of 0.1 kJ/mol (0.04%). That leaves out 1 whose repeat hadn't ended.", "products_less_reactants": {"enthalpy_at_298_K_kJ_per_mol": {"ωB97M-V": 206.0, "PBE0-D3(BJ)": 210.6, "r²SCAN-D4": 209.4, "ωB97M(2)": 210.2}, "agreement": "The 4 values agree on its sign. They span 5 kJ/mol, or 2% of ωB97M-V's.", "its_parts_kJ_per_mol": {"ωB97M-V electronic energy": 225.6, "spin–orbit shift": -0.4, "PBE0-D3(BJ) zero-point energy": -19.6, "heating to 298 K": 0.3}, "PBE0-D3(BJ)_entropy_at_298_K_J_per_mol_K": 175, "ωB97M-V_Gibbs_energy_at_1_bar_kJ_per_mol": {"298 K": 154, "500 K": 116, "700 K": 78}, "D3(BJ)_dispersion's_part_of_PBE0's_value_kJ_per_mol": 11.4}, "barrier": {"path": "One step, in the reactant's spin, in which a hydrogen moves from the ligand's β carbon to the centre, through a four-membered ring. No other mechanism was searched, and one may be faster.", "search": "It's the lowest found in 48 tries with the learned potential OrbMol-v2, refined in PBE0-D3(BJ). It was followed downhill to both sides in PBE0-D3(BJ) too.", "check_against_measurements": "This reaction counts as unchecked, as the check had too few cases like it. A check on 9 measured activation energies (of β-hydride elimination from alkyls of B, Al and Ga, and of the decay of SiH4, Si2H6 and GeH4) missed its marks, as only 5 gave a saddle in PBE0. With ωB97M-V added for such saddles, 9 of the same cases give one, and ωB97M-V is off by a mean of 10 kJ/mol (6.3%), and most on Si2H6, whose saddle lies under its products. Its changes between like molecules are 83% off, and too few are clear for a verdict.", "notes": ["In enthalpy the saddle lies below the separate products, so parting those takes more than this barrier."], "from_the_separate_reactants_to_the_saddle_without_tunnelling": {"enthalpy_at_298_K_kJ_per_mol": {"ωB97M-V": 175.4, "PBE0-D3(BJ)": 184.0, "r²SCAN-D4": 174.8, "ωB97M(2)": 180.4}, "agreement": "The 4 values agree on its sign. They span 9 kJ/mol, or 5% of ωB97M-V's.", "its_parts_kJ_per_mol": {"ωB97M-V electronic energy": 192.9, "spin–orbit shift": -0.2, "PBE0-D3(BJ) zero-point energy": -16.2, "heating to 298 K": -1.2}, "PBE0-D3(BJ)_entropy_at_298_K_J_per_mol_K": -19, "ωB97M-V_Gibbs_energy_at_1_bar_kJ_per_mol": {"298 K": 181, "500 K": 184, "700 K": 186}, "D3(BJ)_dispersion's_part_of_PBE0's_value_kJ_per_mol": -6.7}, "saddle_in_PBE0-D3(BJ)": {"imaginary_wavenumber_cm⁻¹": 99, "breaking": [{"bond": "C–H", "length_Å": 2.17, "order": 0.1}, {"bond": "Hf–O", "length_Å": 2.325, "order": 0.29}], "forming": [{"bond": "Hf–H", "length_Å": 1.913, "order": 0.64}], "moving_hydrogen's_intrinsic_charge_e": -0.38, "centre's_intrinsic_charge_e": 1.43, "atoms_Å": "Hf 0.000 0.000 0.000; C 0.988 -1.738 -3.187; C 0.367 -2.471 -2.011; C 1.380 -3.336 -1.285; O -0.209 -1.554 -1.124; H 1.388 -2.442 -3.921; H 1.805 -1.100 -2.841; H 0.245 -1.110 -3.680; H -0.439 -3.115 -2.390; H 2.186 -2.713 -0.889; H 1.812 -4.082 -1.956; H 0.909 -3.856 -0.449; C 3.930 0.421 -0.830; C 3.184 0.505 0.490; C 3.154 1.921 1.034; O 1.884 0.028 0.323; H 3.931 -0.604 -1.204; H 4.965 0.747 -0.715; H 3.445 1.060 -1.573; H 3.690 -0.143 1.219; H 2.621 1.951 1.986; H 2.638 2.579 0.331; H 4.165 2.302 1.192; C -2.985 0.580 2.366; C -2.570 -0.356 1.277; C -2.740 -1.822 1.520; O -2.319 0.072 0.143; H -4.079 0.558 2.422; H -2.664 1.593 2.141; H -2.595 0.259 3.330; H -0.470 -0.339 1.823; H -3.816 -2.033 1.512; H -2.261 -2.396 0.730; H -2.350 -2.108 2.496; C -1.051 2.214 -2.962; C -1.001 2.663 -1.513; C -0.411 4.053 -1.369; O -0.249 1.761 -0.758; H -1.486 1.216 -3.037; H -0.041 2.182 -3.379; H -1.652 2.898 -3.565; H -2.027 2.672 -1.119; H -0.374 4.344 -0.318; H -1.008 4.790 -1.912; H 0.607 4.071 -1.765"}}, "rates": {"method": "Transition-state theory for this one path, with no tunnelling or recrossing. It's capped where the step or its reverse would outrun the collisions of hard spheres 5 Å across. It's the forward rate alone, in the high-pressure limit, so a small molecule at a reactor's pressure can be far slower, and a surface far faster. The rates aren't checked against measurements, and an error of 10 kJ/mol changes one 8-fold at 300 °C. The methods share their entropies, whose error can be tenfold too, and isn't in the spread.", "200 °C": {"log10_of_the_rate_per_s": {"ωB97M-V": -7.3, "PBE0-D3(BJ)": -8.2, "r²SCAN-D4": -7.2, "ωB97M(2)": -7.8}, "spread_across_methods_in_powers_of_ten": 1.0, "in_ωB97M-V": {"set_by": "the saddle", "ΔH_kJ_per_mol": 175, "log10_of_the_prefactor_of_exp(−ΔH/RT)_per_s": 12.1}}, "300 °C": {"log10_of_the_rate_per_s": {"ωB97M-V": -3.8, "PBE0-D3(BJ)": -4.5, "r²SCAN-D4": -3.7, "ωB97M(2)": -4.2}, "spread_across_methods_in_powers_of_ten": 0.8, "in_ωB97M-V": {"set_by": "the saddle", "ΔH_kJ_per_mol": 176, "log10_of_the_prefactor_of_exp(−ΔH/RT)_per_s": 12.2}}, "400 °C": {"log10_of_the_rate_per_s": {"ωB97M-V": -1.3, "PBE0-D3(BJ)": -1.9, "r²SCAN-D4": -1.2, "ωB97M(2)": -1.7}, "spread_across_methods_in_powers_of_ten": 0.7, "in_ωB97M-V": {"set_by": "the saddle", "ΔH_kJ_per_mol": 176, "log10_of_the_prefactor_of_exp(−ΔH/RT)_per_s": 12.4}}}, "species": [{"species": "Hf(OiPr)4", "name": "tetraisopropoxohafnium", "formula": "C12H28HfO4", "spin": "singlet", "starts_relaxed": {"by the learned potential": 52, "by DFT, until clearly higher": 2}, "in_PBE0-D3(BJ)": {"bonds_to_the_centre": [{"ligand": "OiPr", "count": 4, "distances_Å": {"Hf–O": 1.918}, "bond_order": 0.97, "relaxed_force_constant_N_per_m": 378, "ligand's_intrinsic_charge_e": -0.39}], "angles_degrees": {"O–Hf–O": [109, 110]}, "centre's_charge_e": {"intrinsic": 1.54, "Bader": 2.68}, "dipole_moment_D": 0.28, "highest_filled_level_eV": -7.36, "orbital_gap_eV": 7.09, "zero_point_energy_kJ_per_mol": 1026.5, "entropy_at_298_K_J_per_mol_K": 736, "strongest_harmonic_infrared_bands_[cm⁻¹,km/mol]": [[1052, 486], [1211, 1738], [2994, 204], [3124, 144], [3129, 311]], "atoms_Å": "Hf 0.000 0.000 0.000; C 1.742 -1.282 -3.388; C 1.019 -2.096 -2.332; C 1.944 -3.081 -1.641; O 0.440 -1.246 -1.390; H 2.159 -1.929 -4.163; H 2.560 -0.719 -2.931; H 1.058 -0.574 -3.859; H 0.211 -2.660 -2.819; H 2.763 -2.546 -1.154; H 2.371 -3.786 -2.357; H 1.401 -3.645 -0.882; C 2.559 0.912 2.973; C 2.804 0.910 1.475; C 3.842 -0.120 1.071; O 1.608 0.671 0.799; H 1.803 1.653 3.234; H 3.476 1.146 3.518; H 2.205 -0.070 3.296; H 3.165 1.905 1.180; H 3.988 -0.110 -0.010; H 3.511 -1.120 1.363; H 4.801 0.080 1.552; C -0.866 -1.655 3.584; C -1.784 -1.389 2.406; C -2.887 -0.408 2.755; O -1.044 -0.907 1.327; H -0.399 -0.723 3.913; H -0.077 -2.354 3.302; H -1.420 -2.079 4.423; H -2.245 -2.339 2.101; H -2.455 0.544 3.074; H -3.522 -0.222 1.888; H -3.510 -0.793 3.566; C -3.258 2.224 -0.616; C -1.910 2.354 -1.300; C -2.002 2.097 -2.792; O -0.996 1.474 -0.721; H -3.161 2.399 0.457; H -3.657 1.217 -0.764; H -3.974 2.942 -1.021; H -1.538 3.377 -1.144; H -1.020 2.190 -3.257; H -2.680 2.808 -3.270; H -2.375 1.087 -2.976"}}, {"species": "HfH(OiPr)3", "name": "hydridotriisopropoxohafnium", "formula": "C9H22HfO3", "spin": "singlet", "starts_relaxed": {"by the learned potential": 48, "by DFT, until clearly higher": 2}, "in_PBE0-D3(BJ)": {"bonds_to_the_centre": [{"ligand": "H", "count": 1, "distances_Å": {"Hf–H": 1.856}, "bond_order": 0.81, "relaxed_force_constant_N_per_m": 163, "ligand's_intrinsic_charge_e": -0.37}, {"ligand": "OiPr", "count": 3, "distances_Å": {"Hf–O": 1.905}, "bond_order": 1.03, "relaxed_force_constant_N_per_m": 403, "ligand's_intrinsic_charge_e": -0.35}], "angles_degrees": {"H–Hf–O": [106, 107], "O–Hf–O": [112]}, "centre's_charge_e": {"intrinsic": 1.42, "Bader": 2.54}, "dipole_moment_D": 3.15, "highest_filled_level_eV": -7.45, "orbital_gap_eV": 7.15, "zero_point_energy_kJ_per_mol": 787.4, "entropy_at_298_K_J_per_mol_K": 615, "strongest_harmonic_infrared_bands_[cm⁻¹,km/mol]": [[574, 267], [1052, 292], [1204, 802], [1253, 203], [1686, 346]], "atoms_Å": "Hf 0.000 0.000 0.000; H 0.512 1.666 0.637; C -1.649 -2.738 2.396; C -0.217 -2.238 2.392; C 0.769 -3.329 2.022; O -0.089 -1.161 1.508; H -1.779 -3.539 3.126; H -1.916 -3.125 1.410; H -2.336 -1.928 2.645; H 0.029 -1.867 3.395; H 1.787 -2.937 2.012; H 0.723 -4.154 2.737; H 0.541 -3.722 1.028; C -3.828 -0.845 -0.734; C -2.918 0.097 -1.499; C -2.670 -0.372 -2.919; O -1.700 0.236 -0.825; H -4.804 -0.920 -1.217; H -3.387 -1.844 -0.693; H -3.973 -0.492 0.288; H -3.387 1.088 -1.533; H -2.001 0.315 -3.438; H -2.210 -1.363 -2.913; H -3.606 -0.432 -3.478; C 2.035 -2.680 -2.043; C 2.100 -1.176 -2.231; C 1.626 -0.750 -3.607; O 1.335 -0.541 -1.246; H 2.363 -2.955 -1.040; H 2.672 -3.190 -2.768; H 1.009 -3.032 -2.180; H 3.139 -0.850 -2.100; H 2.247 -1.194 -4.387; H 1.671 0.336 -3.706; H 0.592 -1.067 -3.764"}}, {"species": "Me2CO", "name": "acetone", "formula": "C3H6O", "smiles": "CC(C)=O", "spin": "singlet"}], "run_times": ["search over shapes, conformers and spins, with the learned potential OrbMol-v2, 3 runs (10 to 45 atoms): 17 to 563 s each on 4 vCPUs (AMD EPYC, Intel Xeon).", "PBE0-D3(BJ) relaxations and vibrations, in the DFT code (45 atoms): 393 s on 32 vCPUs (AMD EPYC).", "single points in four functionals, with PBE0's charges and bond orders, in the DFT code, 2 runs (45 atoms): 132 to 142 s each on 32 vCPUs (AMD EPYC).", "PBE0-D3(BJ) relaxations and vibrations, in the DFT code (35 atoms): 395 s on 16 vCPUs (AMD EPYC).", "single points in four functionals, with PBE0's charges and bond orders, in the DFT code (35 atoms): 167 s on 16 vCPUs (AMD EPYC).", "PBE0-D3(BJ) relaxations and vibrations, in the DFT code (10 atoms): 15 s on 4 vCPUs (AMD EPYC).", "single points in four functionals, with PBE0's charges and bond orders, in the DFT code (10 atoms): 29 s on 4 vCPUs (AMD EPYC).", "PBE0 single points without and with spin–orbit coupling, in the DFT code, 3 runs (35 to 45 atoms): 13 to 23 s each on 16 vCPUs (AMD EPYC).", "PBE0 single points without and with spin–orbit coupling, in the DFT code (10 atoms): 5 s on 4 vCPUs (AMD EPYC).", "search for the saddle point, with the learned potential OrbMol-v2 (45 atoms): 2,891 s on 4 vCPUs (AMD EPYC).", "PBE0-D3(BJ) saddle search and vibrations, in the DFT code (45 atoms): 818 s on 32 vCPUs (AMD EPYC)."]}